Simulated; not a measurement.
{"formula": "TlBr", "space_group": "Cmcm", "property": "orbital make-up of the electronic states", "method": {"name": "r²SCAN+rVV10, with Löwdin's projections of the states", "program": "our DFT code", "known_error": "In our tests on 61 crystals, our DFT code and VASP agreed within 0.05 eV on a centre and 1 point on a share nine times in ten, but another choice of orbitals often changes a share by 10 to 60% of itself, and typically moves a centre by 0.1 eV, or by 0.3 for an early metal's d and 0.7 for a metal's p."}, "notes": ["Our DFT code projects the states on free atoms' orbitals, made orthogonal by Löwdin's method, and our own script averages over energy, so counts and shares are approximate.", "A shell's centre is the mean energy of the middle 80% of its filled states, over all its element's atoms, and its marks are the means around their 10% and 90% points. Its count includes its share of the bonds, so a formally empty shell has one too.", "Energies are from the valence-band top, and states are counted down to −17 eV. A shell may have gaps between its marks, so its centre is a mean and needn't be a level. Weight in a distant band can pull a mark far out, and the centre too.", "The shares of the highest filled and the lowest empty state are means over any states that are degenerate with them. Those within 0.3 eV can differ, since a flatter band nearby can outweigh that state.", "The rest of the states lies in shells that aren't named, such as most elements' outer s, or in no orbital, as between the atoms.", "These states are calculated without spin–orbit coupling, which would split Br 4p and Tl 6p.", "The remaining notes are on the crystal's structure and ground state.", "A real form can lie above another if it is made at high pressure or temperature. DFT can also misrank two forms, as r²SCAN puts rutile above anatase, and hcp Co above bcc.", "Without spin–orbit coupling, the gap in r²SCAN+rVV10 of a halide of Tl or Pb is typically about 10% too narrow.", "With spin–orbit coupling a gap in r²SCAN+rVV10 is usually too narrow, so it needn't be nearer the real one than the gap without."], "values": {"filled_shells": {"Tl 6s": {"electrons_per_atom": 1.9, "centre_eV": -3.82, "lower_mark_eV": -5.4, "upper_mark_eV": -0.7}, "Tl 6p": {"electrons_per_atom": 0.9, "centre_eV": null, "lower_mark_eV": null, "upper_mark_eV": -1.3}, "Br 4p": {"electrons_per_atom": 5.4, "centre_eV": -1.83, "lower_mark_eV": -3.8, "upper_mark_eV": -0.8}}, "shares_within_0.3_eV_of_the_valence_band_top_percent": {"Br 4p": 61, "Tl 6s": 33, "Tl 6p": 4, "the rest": 1}, "shares_within_0.3_eV_of_the_conduction_band_bottom_percent": {"Tl 6p": 80, "Br 4p": 4, "Tl 6s": 1, "the rest": 15}, "shares_of_the_highest_filled_state_percent": {"Br 4p": 60, "Tl 6s": 37, "Tl 6p": 3}, "shares_of_the_lowest_empty_state_percent": {"Tl 6p": 84, "the rest": 15}}, "structure": {"cell": {"a": 4.31, "b": 12.223, "c": 4.963}, "sites": [["Tl", "4c", 0, 0.1081, 0.25], ["Br", "4c", 0, 0.3628, 0.25]], "relaxed_in": "r²SCAN+rVV10", "starting_structure": "a calculated one from the Materials Project"}, "ground_state": {"method": "r²SCAN+rVV10", "program": "our DFT code", "energy_above_hull_meV_per_atom": 9, "magnetic_order": "none"}, "notes_on_the_results": {"notes": ["Part of Tl 6p lies far down, among the s bands, which pull its lower mark down to −14.2 eV, and can pull its centre too, which comes out at −4.24 eV, so neither is given as a value.", "The remaining notes are on the crystal's structure and ground state.", "The crystal lies 9 meV per atom above another structure of this formula, a measured one (COD 9008825) in space group Pm-3m."]}, "run_times": {"this_property": ["Our DFT code, r²SCAN+rVV10 single point with density of states (4 atoms, 180 k-points, 2,156-point k-mesh for the density of states): 9 s on 16 vCPUs (AMD EPYC)."]}}